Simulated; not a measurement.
{"reaction": "[In(C₂H₈N₂)(H₂O)₄]³⁺ + C₂H₈N₂ ⇌ [In(C₂H₈N₂)₂(H₂O)₂]³⁺ + 2 H₂O", "what": "Binding of C₂H₈N₂, to give In(III) with 2 × ethylenediamine, at a net charge of +3", "ligand": {"name": "ethylenediamine", "as_a_neutral_molecule": "C₂H₈N₂", "SMILES_without_its_movable_protons,_and_with_its_donors_numbered": "[NH2:1]CC[NH2:2]"}, "about": "An equilibrium in water at 25 °C and infinite dilution, of the sort that decides what wet etches, cleans and polishes dissolve and keep in solution. A complex here has one central atom, and is given in its lowest form found, with whatever number of bound waters that has. Ions and ligands are crossed to fill series, so many of these species would really precipitate, polymerise or react further, or form too slowly to be seen, and none of that is considered.", "series": ["Binding of C₂H₈N₂, to give M(III) with 2 × ethylenediamine, at a net charge of +3", "Binding of L, with a charge of 0, to give In(III) with 2 × L, at a net charge of +3", "Binding of C₂H₈N₂, to give In(III) with n × ethylenediamine, at a net charge of +3"], "method": {"solvent": "There are two models of the water, both inside a continuum. The fuller one gives each solute 12 explicit outer waters, beyond any that are bound to its centre. The other has no outer waters. The continuum has no hydrogen bonds, and hydrates small or highly charged ions too weakly, so without outer waters a reaction that neutralises charge is often too favourable by many powers of ten.", "structures": "The learned potential OrbMol-v2, with a cheap continuum and corrections from DFT, searched the number of bound waters, the donors, the protons' places, the shape and the conformation. The lowest forms were then relaxed in B3LYP-D4 by PySCF, in C-PCM water with SMD's radii, with def2-SVP on H to F, def2-TZVP on heavier atoms (less the main groups' f functions), and diffuse functions on N, chalcogens and halogens. They were ranked by their free energy in ωB97M-V, the main method, less 8 kJ/mol for each bound water, which is our estimate of its gain from outer waters. The lowest was given outer waters, as were any close second and any likely form with one or two more bound waters, which may last only among outer ones. The lowest of those was then taken, by that method and the potential's vibrations, or by DFT's own where those were in doubt. It's used in every method. The model with no outer waters uses the form from which that cluster was begun, which needn't be its own lowest. Except under its clusters, a species is described below as it is with no outer waters.", "outer_waters": "The learned potential searched about 250 arrangements of the outer waters on that form, and B3LYP-D4 relaxed the whole of the likeliest cluster in which the solute keeps its protons and ligands. Its vibrations are from one-sided differences of DFT's forces, less the potential's estimate of their anharmonic error. A solute X has the chemical potential of X(H₂O)₁₂, less that of (H₂O)₁₂ at a twelfth of the liquid's concentration. One minimum so stands for the liquid's many arrangements. Bound waters may come off as it relaxes, which leaves more than 12 outer ones, and those further ones are subtracted at water's own chemical potential. The solute's conformation isn't searched again among the waters, so it may keep an inner hydrogen bond that they would really open. A free ligand, or an ion with only water's ligands, usually has the mean of two or three independent searches. Any CCSD(T) value with outer waters is ωB97M-V's, plus what CCSD(T) changes in the reaction without them, in which each proton is for this counted as H₃O⁺ less H₂O. There is none if a species has another form among the waters.", "free_energies": "All methods share the terms for nuclear motion: a rigid rotor with B3LYP-D4's unscaled harmonic vibrations, from differences of its forces, with Grimme's free-rotor entropy for modes under about 100 cm⁻¹. Small imaginary wavenumbers, which waters' nearly free turns often give, count as real. The terms include the spin's multiplicity and the symmetry number, which for a complex and its clusters is that of its donors on the nearest ideal polyhedron, halved if it's chiral and its ligand isn't. A linear complex has the whole molecule's, if that is larger. Other forms, conformers and orbital degeneracy aren't counted. Solutes are at 1 mol/L, and water is the pure liquid.", "energies": "Final energies are single points by PySCF, in the def2-TZVPD basis with density fitting, in SMD's continuum of water at 25 °C, with SMD18's radii for Br and I and at least 2 Å for each metal. Elements past Kr have def2's scalar-relativistic core potentials, and there is no other relativity, no spin–orbit coupling and no counterpoise correction. The second continuum is C-PCM, with 1.2 times the van der Waals radii (1.32 Å for H, and at least 2.4 Å for metals) and no surface tensions. The values in a vacuum are on the same structures. There most ions with two or more negative charges don't bind their last electrons, which only the basis holds in. CCSD(T) is a composite estimate of its basis limit in a vacuum, with ωB97M-V's solvation energy added: Hartree–Fock in quadruple zeta, MP2's correlation extrapolated from triple and quadruple zeta (both by PySCF), and Psi4's DLPNO-CCSD(T) less its local MP2 in triple zeta, with its normal cut-offs, but for a tight one on pairs and looser ones on triples. The bases are jun-cc-pV(n+d)Z for H, B to F and Al to Cl, cc-pwCVnZ for the d block, and aug-cc-pwCVnZ less its highest diffuse shell for the heavier p block, with core potentials from Cu on. The d block's outer cores and the heavier p block's d shells are correlated, and other cores are frozen. On 14 small reactions of ours, the local approximation was 0.014 eV (0.6% of their mean size) from canonical CCSD(T) on average, and at most 0.04 eV (3%), and bound every complex a little too weakly.", "water": "With outer waters, a water molecule's chemical potential is the step from (H₂O)₁₂ to (H₂O)₁₃, by the means of about 16 searches of each. Without them, it's that of one molecule in the continuum, at 55.34 mol/L.", "properties": "Charges, spins and Wiberg's bond orders are of ωB97M-V's orbitals in SMD, in intrinsic atomic orbitals that are built on the free atoms' Hartree–Fock orbitals. The frontier levels are that calculation's too, where the lowest empty one is often a diffuse state, and the dipole is about the centre of mass.", "tests": "Of 464 species that were searched again with twice the starts, 13 came out over 14 kJ/mol lower with outer waters, which is 2.5 powers of ten in a constant, and 13 as much higher. The largest fall was 25 kJ/mol. Of 925 searches of outer waters on ions that had several, 1 ended over 25 kJ/mol above their middle one, or the lower of two. Such a stray is left out, but wouldn't be noticed in a complex with a ligand, which nearly always has only one. In 189 reactions with no outer waters, ωB97M-V/def2-QZVPPD was 2.9 kJ/mol from the main method on average (4.2% of their free energies' mean size). In 189 reactions with no outer waters, ωB97M-V by Psi4 was 0.9 kJ/mol from the main method on average (1.3% of their free energies' mean size).", "runs": "The runs below include those on rival forms, whose warnings needn't apply to the forms that are used."}, "doubts": ["Some of these results are doubtful; see the notes after them."], "results": [{"model": "with 12 outer waters", "equation": "[In(C₂H₈N₂)(H₂O)₄]³⁺ + C₂H₈N₂ ⇌ [In(C₂H₈N₂)₂(H₂O)₂]³⁺ + 2 H₂O", "known_error": "Against 553 binding constants that were measured, or follow from measured constants, ωB97M-V's values with 12 outer waters were 2.5 powers of ten off on average (50% of their mean size), with a mean error of +1.8. The other methods' average misses were: PBE0-D3(BJ) 3.3, r²SCAN-D4 2.9, CCSD(T) 2.5 (on 131). Between like-charged cases that differ only in the ion or the ligand, the 2741 changes were off by 67% of their measured mean size, and 92% of the 1754 of a power of ten or more had the right sign. Within one oxidation state, the 2708 changes were off by 67% of their measured mean size, and 92% of the 1736 of a power of ten or more had the right sign. The check of ωB97M-V, whose marks were 2 powers of ten, 50% and 85%, was missed. For the 172 with a ligand that we class, like this one, as binding by two donors, the mean error was +2.3, with a standard deviation of 1.8. For the 17 with this ion, the mean error was +0.4, with a standard deviation of 2.4. For the 21 with this ligand, the mean error was +2.8, with a standard deviation of 1.6. Too few have this case's charges to give an error for those.", "scatter": "Independent searches of one solute's outer waters scatter by about 6 kJ/mol, which here is a standard deviation of about 1.5 in the value.", "log₁₀ K of binding": {"ωB97M-V": 11.0, "PBE0-D3(BJ)": 11.5, "r²SCAN-D4": 9.1, "CCSD(T)": 11.9}, "agreement": "The 4 methods agree in sign, and span 2.8, or 25% of ωB97M-V's value. They share the structures and the model of the water, whose errors aren't in that spread."}, {"model": "with no outer waters", "equation": "[In(C₂H₈N₂)(H₂O)₄]³⁺ + C₂H₈N₂ ⇌ [In(C₂H₈N₂)₂(H₂O)₂]³⁺ + 2 H₂O", "known_error": "Against 553 binding constants that were measured, or follow from measured constants, ωB97M-V's values with no outer waters were 9.3 powers of ten off on average (185% of their mean size), with a mean error of +9.3. The other methods' average misses were: PBE0-D3(BJ) 10.0, r²SCAN-D4 10.1, LC-ωPBE-D3(BJ) 10.4, CCSD(T) 9.1 (on 188). Between like-charged cases that differ only in the ion or the ligand, the 2741 changes were off by 121% of their measured mean size, and 93% of the 1754 of a power of ten or more had the right sign. Within one oxidation state, the 2708 changes were off by 120% of their measured mean size, and 93% of the 1736 of a power of ten or more had the right sign. The check of ωB97M-V, whose marks were 2 powers of ten, 50% and 85%, was missed. For the 172 with a ligand that we class, like this one, as binding by two donors, the mean error was +9.8, with a standard deviation of 4.6. For the 17 with this ion, the mean error was +11.2, with a standard deviation of 5.1. For the 21 with this ligand, the mean error was +5.5, with a standard deviation of 1.2. Too few have this case's charges to give an error for those.", "log₁₀ K of binding": {"ωB97M-V": 15.1, "PBE0-D3(BJ)": 16.6, "r²SCAN-D4": 15.0, "LC-ωPBE-D3(BJ)": 17.4, "CCSD(T)": 16.0}, "agreement": "The 5 methods agree in sign, and span 2.4, or 16% of ωB97M-V's value. They share the structures and the model of the water, whose errors aren't in that spread.", "in_another_continuum": {"ωB97M-V in C-PCM": 19.7}}], "free_energy's_parts_kJ_per_mol": {"ωB97M-V energy in a vacuum": -178.1, "ωB97M-V SMD solvation": 93.0, "B3LYP-D4 nuclear motion, with spin and symmetry": -1.1, "total with no outer waters": -86.2, "ωB97M-V change to the model with outer waters": 23.2, "total with 12 outer waters": -63.0}, "species": [{"species": "[In(C₂H₈N₂)(H₂O)₄]³⁺", "spin": "singlet", "coordination_number": 6, "shape": "octahedral", "opposite_each_other": ["H₂O and H₂O", "H₂O and amine N of C₂H₈N₂", "H₂O and amine N of C₂H₈N₂"], "bonds_to_the_centre": [{"donor": "amine N of C₂H₈N₂", "B3LYP-D4_lengths_Å": [2.238, 2.24], "ωB97M-V_bond_orders": [0.39, 0.4]}, {"donor": "H₂O", "B3LYP-D4_lengths_Å": [2.218, 2.222, 2.238, 2.243], "ωB97M-V_bond_orders": [0.32, 0.32, 0.3, 0.3]}], "ωB97M-V_charges_e": {"In": 1.67, "C₂H₈N₂": 0.57, "H₂O, on average": 0.19}, "most_positive_proton": {"on": "O", "ωB97M-V_charge_e": 0.447, "B3LYP-D4_bond_length_Å": 0.974}, "ωB97M-V_levels_eV": {"highest filled": -11.427, "lowest empty": -0.068}, "ωB97M-V_dipole_D": 5.47, "ωB97M-V_SMD_solvation_energy_kJ_per_mol": -1839.3, "CCSD_T1_diagnostic": 0.0107, "B3LYP-D4_zero_point_energy_kJ_per_mol": 563.2, "symmetry_number": 2, "searched": {"relaxations by the learned potential": 528, "constitutions ranked by DFT": 37, "forms that DFT began to relax": 14}, "other_forms": [{"form": "[In(C₂H₉N₂)(OH)(H₂O)₄]³⁺", "spin": "singlet", "shape": "octahedral", "donors": {"amine N of C₂H₉N₂": 1, "H₂O": 4, "OH": 1}, "the_ligands'_movable_protons_are_on": {"amine N": 1}, "free_energy_above_it_with_no_outer_waters_kJ_per_mol": {"ωB97M-V": 15.2, "PBE0-D3(BJ)": 12.2, "r²SCAN-D4": 7.3, "LC-ωPBE-D3(BJ)": 17.3}}], "forms_compared_with_outer_waters": {"about": "Each is from its own search, and as DFT left it. Their free energies are by ωB97M-V and the learned potential's vibrations, and are unsure by about 10 kJ/mol. ", "forms": [{"form": "[In(C₂H₈N₂)(H₂O)₄]³⁺", "spin": "singlet", "shape": "octahedral", "donors": {"amine N of C₂H₈N₂": 2, "H₂O": 4}, "free_energy_kJ_per_mol": 0}, {"form": "[In(C₂H₉N₂)(OH)(H₂O)₄]³⁺", "spin": "singlet", "shape": "octahedral", "donors": {"amine N of C₂H₉N₂": 1, "H₂O": 4, "OH": 1}, "the_ligands'_movable_protons_are_on": {"amine N": 1}, "free_energy_kJ_per_mol": 4}]}, "its_clusters_with_outer_waters": [{"hydrogen_bonds_given_to_the_outer_waters": 11, "hydrogen_bonds_taken_from_them": 3, "ωB97M-V_charge_on_them_e": 0.71, "B3LYP-D4_bonds_to_the_centre_Å": {"amine N of C₂H₈N₂": [2.245, 2.268], "H₂O": [2.192, 2.211, 2.244, 2.246]}, "ωB97M-V_chemical_potential_less_that_with_no_outer_waters_kJ_per_mol": -53.2}]}, {"species": "C₂H₈N₂", "spin": "singlet", "most_positive_proton": {"on": "N", "ωB97M-V_charge_e": 0.289, "B3LYP-D4_bond_length_Å": 1.022}, "ωB97M-V_most_negative_donor's_charge_e": -0.72, "ωB97M-V_levels_eV": {"highest filled": -8.885, "lowest empty": 1.43}, "ωB97M-V_dipole_D": 0.48, "ωB97M-V_SMD_solvation_energy_kJ_per_mol": -39.3, "CCSD_T1_diagnostic": 0.0093, "B3LYP-D4_zero_point_energy_kJ_per_mol": 288.7, "symmetry_number": 2, "searched": {"relaxations by the learned potential": 132, "constitutions ranked by DFT": 1, "forms that DFT began to relax": 5}, "its_clusters_with_outer_waters": [{"hydrogen_bonds_given_to_the_outer_waters": 0, "hydrogen_bonds_taken_from_them": 2, "ωB97M-V_charge_on_them_e": -0.24, "ωB97M-V_chemical_potential_less_that_with_no_outer_waters_kJ_per_mol": 13.5}, {"hydrogen_bonds_given_to_the_outer_waters": 1, "hydrogen_bonds_taken_from_them": 2, "ωB97M-V_charge_on_them_e": -0.2, "ωB97M-V_chemical_potential_less_that_with_no_outer_waters_kJ_per_mol": 15.6}, {"hydrogen_bonds_given_to_the_outer_waters": 1, "hydrogen_bonds_taken_from_them": 2, "ωB97M-V_charge_on_them_e": -0.24, "ωB97M-V_chemical_potential_less_that_with_no_outer_waters_kJ_per_mol": 13.2}]}, {"species": "[In(C₂H₈N₂)₂(H₂O)₂]³⁺", "spin": "singlet", "coordination_number": 6, "shape": "octahedral", "opposite_each_other": ["H₂O and amine N of C₂H₈N₂", "H₂O and amine N of C₂H₈N₂", "amine N of C₂H₈N₂ and amine N of C₂H₈N₂"], "bonds_to_the_centre": [{"donor": "amine N of C₂H₈N₂", "B3LYP-D4_lengths_Å": [2.252, 2.255, 2.27, 2.272], "ωB97M-V_bond_orders": [0.38, 0.39, 0.38, 0.37]}, {"donor": "H₂O", "B3LYP-D4_lengths_Å": [2.286, 2.288], "ωB97M-V_bond_orders": [0.28, 0.28]}], "ωB97M-V_charges_e": {"In": 1.55, "C₂H₈N₂, on average": 0.55, "H₂O, on average": 0.17}, "most_positive_proton": {"on": "O", "ωB97M-V_charge_e": 0.439, "B3LYP-D4_bond_length_Å": 0.973}, "ωB97M-V_levels_eV": {"highest filled": -10.965, "lowest empty": 0.158}, "ωB97M-V_dipole_D": 3.74, "ωB97M-V_SMD_solvation_energy_kJ_per_mol": -1723.9, "CCSD_T1_diagnostic": 0.0104, "B3LYP-D4_zero_point_energy_kJ_per_mol": 735.7, "symmetry_number": 1.0, "searched": {"relaxations by the learned potential": 528, "constitutions ranked by DFT": 41, "forms that DFT began to relax": 12}, "other_forms": [{"form": "[In(C₂H₈N₂)(C₂H₉N₂)(OH)(H₂O)₂]³⁺", "spin": "singlet", "shape": "octahedral", "donors": {"amine N of C₂H₉N₂": 1, "amine N of C₂H₈N₂": 2, "H₂O": 2, "OH": 1}, "the_ligands'_movable_protons_are_on": {"amine N": 1}, "free_energy_above_it_with_no_outer_waters_kJ_per_mol": {"ωB97M-V": 19.1, "PBE0-D3(BJ)": 16.3, "r²SCAN-D4": 11.2, "LC-ωPBE-D3(BJ)": 21.1}}], "B3LYP-D4_harmonic_wavenumbers_cm⁻¹": "65i 50 60 72 80 92 107 120 144 156 162 220 250 280 286 295 301 338 355 457 463 474 476 500 502 601 608 621 641 664 668 876 876 879 881 973 974 1015 1016 1046 1048 1083 1086 1091 1092 1143 1145 1267 1268 1306 1307 1335 1336 1384 1385 1416 1417 1452 1453 1460 1461 1574 1574 1576 1577 1582 1585 3073 3074 3074 3074 3130 3131 3139 3140 3469 3469 3471 3473 3539 3540 3542 3543 3729 3731 3806 3806", "B3LYP-D4_atoms_Å": "In 0.000 0.000 0.000; N 1.222 1.889 -0.156; C 0.360 3.041 0.204; C -0.507 2.690 1.409; N -1.311 1.477 1.123; H 2.026 1.828 0.477; H 1.603 1.999 -1.100; H 0.970 3.927 0.430; H -0.274 3.269 -0.666; H -1.157 3.540 1.659; H 0.128 2.472 2.281; H -1.672 1.067 1.988; H -2.128 1.713 0.551; N -1.269 -1.854 0.157; C -1.002 -2.500 1.465; C 0.493 -2.472 1.767; N 0.994 -1.077 1.734; H -1.040 -2.490 -0.614; H -2.262 -1.626 0.059; H -1.555 -1.940 2.234; H -1.363 -3.538 1.467; H 0.681 -2.931 2.748; H 1.043 -3.045 1.006; H 2.014 -1.057 1.648; H 0.767 -0.590 2.607; O -1.138 0.517 -1.915; O 1.371 -1.070 -1.486; H -0.840 0.040 -2.708; H 1.714 -0.503 -2.198; H 2.150 -1.508 -1.102; H -1.140 1.459 -2.156", "forms_compared_with_outer_waters": {"about": "Each is from its own search, and as DFT left it. Their free energies are by ωB97M-V and the learned potential's vibrations, and are unsure by about 10 kJ/mol. ", "forms": [{"form": "[In(C₂H₈N₂)₂(H₂O)₂]³⁺", "spin": "singlet", "shape": "octahedral", "donors": {"amine N of C₂H₈N₂": 4, "H₂O": 2}, "free_energy_kJ_per_mol": 0}, {"form": "[In(C₂H₈N₂)(C₂H₉N₂)(OH)(H₂O)₂]³⁺", "spin": "singlet", "shape": "octahedral", "donors": {"amine N of C₂H₉N₂": 1, "amine N of C₂H₈N₂": 2, "H₂O": 2, "OH": 1}, "the_ligands'_movable_protons_are_on": {"amine N": 1}, "free_energy_kJ_per_mol": 11}]}, "its_clusters_with_outer_waters": [{"hydrogen_bonds_given_to_the_outer_waters": 11, "hydrogen_bonds_taken_from_them": 2, "ωB97M-V_charge_on_them_e": 0.5, "B3LYP-D4_bonds_to_the_centre_Å": {"amine N of C₂H₈N₂": [2.256, 2.259, 2.271, 2.278], "H₂O": [2.258, 2.277]}, "ωB97M-V_chemical_potential_less_that_with_no_outer_waters_kJ_per_mol": -34.0}], "the_first_cluster's_B3LYP-D4_atoms_Å": "In 0.000 0.000 0.000; N 1.396 1.760 -0.233; C 0.783 2.972 0.351; C -0.011 2.616 1.605; N -1.016 1.582 1.286; H 2.286 1.530 0.238; H 1.598 1.907 -1.226; H 1.552 3.718 0.599; H 0.111 3.412 -0.401; H -0.488 3.522 2.009; H 0.660 2.210 2.377; H -1.423 1.179 2.138; H -1.798 1.987 0.762; N -1.433 -1.719 0.287; C -1.063 -2.471 1.508; C 0.453 -2.519 1.682; N 1.001 -1.147 1.686; H -1.393 -2.330 -0.535; H -2.394 -1.362 0.376; H -1.520 -1.961 2.367; H -1.463 -3.495 1.469; H 0.696 -3.043 2.619; H 0.914 -3.073 0.852; H 2.017 -1.157 1.584; H 0.783 -0.689 2.586; O -1.185 0.618 -1.820; O 1.331 -1.199 -1.406; H -1.314 -0.142 -2.462; H 1.398 -0.838 -2.328; H 2.260 -1.325 -1.062; H -0.675 1.305 -2.334; O 3.759 -1.518 -0.346; H 3.772 -2.281 0.289; H 4.489 -1.674 -0.964; O -0.286 -3.390 -2.023; H 0.455 -2.789 -1.786; H 0.122 -4.174 -2.419; O 3.812 0.811 1.157; H 4.652 1.279 1.043; H 3.898 -0.009 0.618; O -2.694 0.183 3.486; H -3.218 0.849 3.955; H -3.195 -0.013 2.655; O -3.465 1.678 -0.666; H -4.152 1.968 -1.285; H -2.733 1.321 -1.220; O -0.026 -0.094 4.247; H 0.267 0.806 4.452; H -0.971 0.002 3.995; O 1.173 -0.305 -3.963; H 1.730 -0.672 -4.665; H 0.281 -0.719 -4.065; O -1.305 -1.362 -3.573; H -1.072 -2.204 -3.117; H -2.103 -1.531 -4.129; O 0.477 2.219 -3.181; H 0.842 1.431 -3.647; H 0.143 2.806 -3.877; O -3.920 -0.350 1.096; H -4.841 -0.651 1.084; H -3.871 0.403 0.454; O -3.529 -1.814 -5.115; H -4.294 -1.282 -4.844; H -3.399 -1.594 -6.052; O 3.766 -3.547 1.460; H 3.042 -4.172 1.294; H 3.585 -3.202 2.349"}], "notes_on_the_results": {"doubts": ["C₂H₈N₂: In a cluster with outer waters: It has an imaginary wavenumber of 102i cm⁻¹, which was counted as real, so it may not be a minimum."]}, "run_times": ["a search by a learned potential (OrbMol-v2, with a cheap continuum), with single points by B3LYP-D4 in C-PCM water in PySCF, 3 runs (3 to 31 atoms): 18 to 584 s each on 8 vCPUs (AMD EPYC).", "relaxation of the likeliest forms by B3LYP-D4 in C-PCM water, in PySCF, 4 runs (28 to 31 atoms): 164 to 1,033 s each on 8 vCPUs (AMD EPYC, Intel Xeon).", "a search by a learned potential (OrbMol-v2, with a cheap continuum), with single points and forces by B3LYP-D4 in C-PCM water in PySCF, 2 runs (31 atoms): 675 to 1,006 s each on 8 vCPUs (AMD EPYC).", "relaxation of the likeliest forms by B3LYP-D4 in C-PCM water, in PySCF, 2 runs (3 to 12 atoms): 17 to 76 s each on 4 vCPUs (AMD EPYC).", "vibrations by B3LYP-D4 in C-PCM water, in PySCF, 2 runs (3 to 12 atoms): 5 to 132 s each on 4 vCPUs (AMD EPYC).", "def2-TZVPD single points in PySCF, in four functionals in SMD water, and in ωB97M-V also in C-PCM and a vacuum, 13 runs (3 to 31 atoms): 11 to 1,304 s each on 4 vCPUs (AMD EPYC).", "vibrations by B3LYP-D4 in C-PCM water, in PySCF, 5 runs (25 to 34 atoms): 535 to 2,726 s each on 16 vCPUs (AMD EPYC, Intel Xeon).", "a search for forms with more bound waters by a learned potential (OrbMol-v2, with a cheap continuum), with single points by B3LYP-D4 in C-PCM water in PySCF, 2 runs (31 to 37 atoms): 81 to 97 s each on 8 vCPUs (AMD EPYC, Intel Xeon).", "a search of outer waters by a learned potential (OrbMol-v2, with a cheap continuum), 7 runs (48 to 70 atoms): 456 to 1,510 s each on 32 vCPUs (AMD EPYC, Intel Xeon).", "relaxation with outer waters by B3LYP-D4 in C-PCM water, in PySCF, 5 runs (48 to 64 atoms): 734 to 1,220 s each on 16 vCPUs (AMD EPYC).", "def2-TZVPD single points in PySCF, in three functionals in SMD water, 4 runs (61 to 70 atoms): 813 to 1,294 s each on 32 vCPUs (AMD EPYC).", "vibrations with outer waters by B3LYP-D4 in C-PCM water, in PySCF, 10 runs (48 to 67 atoms): 1,394 to 6,258 s each on 32 vCPUs (AMD EPYC, Intel Xeon).", "def2-TZVPD single points in PySCF, in three functionals in SMD water, 3 runs (48 atoms): 549 to 678 s each on 16 vCPUs (AMD EPYC).", "a search by a learned potential (OrbMol-v2, with a cheap continuum), with single points and forces by B3LYP-D4 in C-PCM water in PySCF, 2 runs (40 atoms): 707 to 1,142 s each on 16 vCPUs (AMD EPYC).", "relaxation of the likeliest forms by B3LYP-D4 in C-PCM water, in PySCF, 3 runs (34 atoms): 294 to 1,173 s each on 16 vCPUs (AMD EPYC).", "def2-TZVPD single points in PySCF, in four functionals in SMD water, and in ωB97M-V also in C-PCM and a vacuum, 5 runs (34 atoms): 706 to 1,080 s each on 8 vCPUs (AMD EPYC, Intel Xeon).", "relaxation with outer waters by B3LYP-D4 in C-PCM water, in PySCF, 2 runs (67 to 70 atoms): 990 to 1,226 s each on 32 vCPUs (AMD EPYC)."]}